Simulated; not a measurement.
{"formula": "BaAuAl2Sn", "space_group": "I4mm", "property": "Bader charges", "method": {"name": "r²SCAN, with Bader's analysis of the density", "program": "our DFT code", "known_error": "In our tests on over 100 crystals, our DFT code's and VASP's mean charges of an element differed by 0.01 e in the median, and by about 0.3 e at most, in perchlorates, where our DFT code's match a calculation with all the electrons."}, "notes": ["A Bader charge is not an oxidation state: in a salt it's usually smaller, and in an alloy it also counts how the atoms share the space.", "Our own script averages the atoms' charges, and gives any maximum of the density on a bond between two like atoms of a non-metal or metalloid to those atoms.", "Electrons between the atoms, as in an electride, count as an atom's unless the density has a maximum there.", "The values leave out spin–orbit coupling."], "values": {"mean_charges_e": {"Ba": 1.23, "Au": -2.46, "Al": 1.25, "Sn": -1.27}, "mean_basin_volumes_Å3": {"Ba": 26.4, "Au": 35.9, "Al": 12.9, "Sn": 34.4}}, "structure": {"cell": {"a": 4.587, "c": 11.646}, "sites": [["Ba", "2a", 0, 0, 0], ["Au", "2a", 0, 0, 0.3578], ["Al", "4b", 0, 0.5, 0.2568], ["Sn", "2a", 0, 0, 0.607]], "relaxed_in": "r²SCAN", "starting_structure": "a calculated one from the Open Quantum Materials Database"}, "ground_state": {"method": "r²SCAN", "program": "our DFT code", "energy_above_hull_meV_per_atom": 34, "magnetic_order": "none"}, "repeats": [{"of": "Bader's analysis", "report": ["The program critic2 divided VASP's r²SCAN density of our DFT code's structure among the atoms by Bader's method.", "Bader charges, in e, as each element's mean: Ba +1.23, Au −2.43, Al +1.24 and Sn −1.28."]}], "run_times": {"this_property": ["Our DFT code, r²SCAN single point with Bader charges (5 atoms, 864 k-points): 11 s on 4 vCPUs (AMD EPYC)."]}}